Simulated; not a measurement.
{"formula": "PuCoBC", "space_group": "P4/nmm", "property": "plasma frequency and Fermi velocity", "method": {"name": "r²SCAN", "program": "The DFT code and BoltzTraP2 26.3.1", "known_error": "In our tests on 28 metals, its plasma frequencies missed the measured ones by 13% in the median and were mostly too high, most of all in the magnets Fe and FeSn, at 1.7 and 2.6 times the measured."}, "notes": ["BoltzTraP2 interpolated the bands from 196 irreducible k-points. The sums over the Fermi surface are at 300 K, without spin–orbit coupling. The plasma frequency is Drude's, unscreened. All electrons are taken to have one mean free path λ, which isn't calculated. Correlations that make electrons heavier are left out.", "In reality an actinide's 5f bands are much changed by spin–orbit coupling and by correlation, which are left out, so these figures are only a rough guide wherever those bands reach the Fermi level.", "These are the figures of the magnetic order that is given, and can change much with that order.", "The remaining notes are on the crystal's structure and ground state.", "r²SCAN puts the magnetic metals Cr, Fe and Co too low in energy beside many of their compounds, so one that has been made can seem unstable, most of all where that element is among its competing phases.", "A partly filled 5f shell has several states in r²SCAN, and a calculation can end in one that is up to 0.1 eV per atom above the lowest, with another gap and another ranking of the magnetic orders. In our tests, r²SCAN's volumes for metals with moments on plutonium ran from 6% too small to 10% too large.", "The ground state's moments on plutonium are the spins alone, without the orbital moments that spin–orbit coupling brings. The real moments on plutonium, and their order, may be quite different, and in many such metals they vanish.", "DFT can miss strong correlation in the 5f bands of plutonium, so the real states at the Fermi level may be quite different.", "r²SCAN can give a metal moments that are too large, or that the real one lacks, and can choose the wrong order."], "structure": {"origin_choice": 2, "cell": {"a": 3.58, "c": 7.393}, "sites": [["Pu", "2c", 0.25, 0.25, 0.3262], ["Co", "2a", 0.75, 0.25, 0], ["B", "2c", 0.25, 0.25, 0.8615], ["C", "2c", 0.25, 0.25, 0.648]], "relaxed_in": "r²SCAN", "starting_structure": "a calculated one from the Alexandria database"}, "values": {"plasma_frequency_eV": 2.35, "rms_fermi_velocity_1e5_m_per_s": 1.82, "resistivity_times_mean_free_path_1e-16_ohm_m2": 22.9, "lowest_plasma_frequency_eV": 1.68, "highest_plasma_frequency_eV": 2.62, "resistivity_times_mean_free_path_along_best_axis_1e-16_ohm_m2": 19.7, "resistivity_times_mean_free_path_along_worst_axis_1e-16_ohm_m2": 34.1, "spin_polarisation_of_current_percent": -46}, "ground_state": {"method": "r²SCAN", "program": "dft", "energy_above_hull_meV_per_atom": 16, "magnetic_order": "ferrimagnetic"}, "notes_on_the_results": {"notes": ["The plasma frequency is 2.62 eV in the ab plane and 1.68 along c, with a root mean square of 2.35.", "The resistivity times λ is 19.7 × 10⁻¹⁶ Ω m² in the ab plane and 34.1 along c, with a harmonic mean of 22.9.", "The mean plasma frequency is 1.22 eV for the majority spin and 2.01 eV for the minority spin, which add in squares. In these sums the two spins have 0.64 and 0.11 states per eV and atom, with root-mean-square velocities of 1.02 and 4.10 × 10⁵ m/s. With one relaxation time, the current's spin polarisation is 46%, in favour of the minority spin."]}, "run_times": {"this_property": ["r²SCAN single point with band energies, 3 runs (8 atoms, 1,024 k-points, spin-polarised): from 62 s (bands at 90 k-points) to 2.3 min (bands at 320 k-points) on 16 vCPUs (Intel Xeon), summing to 5.2 min.", "BoltzTraP2, band interpolation and Boltzmann transport, 2 runs (8 atoms, 14 bands): 6 s (90 irreducible k-points) and 6 s (196 irreducible k-points) on 4 vCPUs (AMD EPYC).", "Together these used 84 vCPU-minutes."]}}